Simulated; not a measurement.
{"material": "amorphous Zr₀.₈Ta₀.₂O₂.₁ on monolayer WSe₂", "family": "amorphous insulators on monolayer channels", "design": {"channel": "WSe2", "host": "Zr", "guest": "Ta", "share": 0.2, "nitrogen": 0}, "what": "one periodic stack of amorphous Zr₀.₈Ta₀.₂O₂.₁ and monolayer WSe₂, with two interfaces", "formula": "Ta8W12Zr32H8O88Se24", "method": "A stack is periodic, with one perfect trigonal prismatic sheet of 12 formula units between the two faces of a film of the insulator. The film was melted and quenched alone by the learned potential PET-MAD, with every mass set to 25 u, and four hydrogens on each face, which extra anions balance (two H₂O in an oxide). Restraints kept it within 21 Å, the anions apart, and each hydrogen on an anion near its face. That potential, with D3's dispersion, laid the sheet on the film and set the stack's height. Then r²SCAN+rVV10 relaxed its atoms for up to about eight steps at Γ, and r²SCAN at one other k-point lined up the sheet and the film's middle by the potentials at their atoms. The insulator's edges are medians over 6 cells of the glass alone, which PET-MAD quenched and r²SCAN relaxed. They are from PBE0 with 1/ε∞ of exact exchange, in one snapshot of PET-MAD's zero-point and 300 K vibrations. The sheet is cut from the 2H crystal, as r²SCAN+rVV10 relaxes that. Its edges are the free sheet's in HSE06, each moved as spin–orbit coupling moves r²SCAN's. The code is our DFT code, but for the crystal, the spin–orbit shifts and the glass's ε∞, which are VASP's.", "check_against_measurements": {"summary": "This method failed its check, against 20 barriers for holes by photoemission on MoS₂ and WS₂ of one or more layers. A change of insulator was 1.31 eV off (root mean square), where 0.5 was allowed and predicting no change gives 1.28. The values were 1.0 eV off, and the worst, one each of TiO₂ and ZnO, 2.5 eV. Three changes of channel on silica were 0.95 eV off, against 0.57. Six conduction edges by internal photoemission were from 0.4 eV too low to 1.4 eV too high. These figures are from before hydrogen was tethered to the anions in the melt. The channel's gap, which the barrier for electrons subtracts, is unchecked, as are the density, the permittivity and the bonds.", "properties": {}}, "caveats": ["The barriers rest on the dipoles of the film's faces, which the potential and the assumed amount of hydrogen set, and the standard errors leave that out. The potential feels no long-range field, and nothing keeps a film unpolarised. So a stack's barriers are for the film's middle, between faces whose own can differ by 2 eV. An insulator that is grown on a sheet may meet it quite differently, and its screening of the sheet's gap isn't included.", "A stack has a gap if r²SCAN gives it over 0.3 eV at its one k-point. The others are averaged in, and the mean is unsound if they are the majority.", "By our own rule, a cell is partly crystallised if its cations' strongest Bragg peak is over half a perfect crystal's. Glassy ones have 0.15 to 0.4 of it, and some lie between.", "The hybrid's gaps of these glasses can miss those of real films by about 2 eV either way. Silica's is 9.9 eV against a measured 8.9 (Afanas'ev and Stesmans, 2000).", "The quick quench leaves defects in some films, such as molecules of water, or silicon with under four anions."], "this_stack": {"electron_barrier_ev": 0.722, "hole_barrier_ev": 3.064, "r2scan_gap_at_one_k_point_ev": 2.228}, "mean_of_all_stacks": {"electron_barrier_ev": 0.844, "hole_barrier_ev": 2.943, "percent_with_a_gap": 100.0}, "partly_crystallised": false, "strongest_bragg_peak_of_the_cations": 0.233, "closest_pair_across_without_hydrogen": {"atoms": "Se–O", "angstrom": 3.01}, "hydrogens_on_no_anion": 0, "oxygens_with_two_or_more_hydrogens": 0, "quench_ps": 13.8, "structure_from_learned_potential": {"lattice_angstrom": [[11.424, 0.0, 0.0], [-5.712, 9.894, 0.0], [0.0, 0.0, 24.907]], "sites_fractional": [["W", 0.1863, 0.6755, 0.0669], ["Se", 0.855, 0.343, 0.0001], ["Se", 0.8534, 0.3427, 0.1335], ["W", 0.3546, 0.0089, 0.0672], ["Se", 0.0202, 0.6765, 0.0002], ["Se", 0.0198, 0.675, 0.1337], ["W", 0.1866, 0.1759, 0.0676], ["Se", 0.8536, 0.843, 0.0006], ["Se", 0.8529, 0.8418, 0.1348], ["W", 0.3534, 0.5096, 0.0672], ["Se", 0.0203, 0.1745, 0.001], ["Se", 0.0199, 0.176, 0.1342], ["W", 0.5214, 0.8429, 0.0668], ["Se", 0.1869, 0.5089, 0.0002], ["Se", 0.1864, 0.5093, 0.1335], ["W", 0.52, 0.3423, 0.0665], ["Se", 0.1865, 0.0083, 0.0011], ["Se", 0.1875, 0.0086, 0.1335], ["W", 0.6872, 0.6766, 0.0671], ["Se", 0.3521, 0.342, 0.0007], ["Se", 0.3543, 0.3432, 0.1336], ["W", 0.8529, 0.0085, 0.0677], ["Se", 0.5203, 0.6757, 0.0001], ["Se", 0.5204, 0.6762, 0.1335], ["W", 0.6874, 0.1756, 0.0667], ["Se", 0.3539, 0.8425, 0.0001], ["Se", 0.3541, 0.8417, 0.1334], ["W", 0.8539, 0.5095, 0.0667], ["Se", 0.52, 0.1749, 0.0006], ["Se", 0.5215, 0.1774, 0.1329], ["W", 0.0187, 0.8413, 0.0674], ["Se", 0.6872, 0.5096, 0.0002], ["Se", 0.6861, 0.5083, 0.1331], ["W", 0.0204, 0.3424, 0.067], ["Se", 0.6881, 0.0095, 0.0], ["Se", 0.686, 0.0095, 0.1342], ["Zr", 0.5113, 0.7052, 0.4857], ["Zr", 0.4065, 0.4915, 0.6453], ["O", 0.3434, 0.2855, 0.2798], ["Ta", 0.6446, 0.4892, 0.7577], ["O", 0.6833, 0.2136, 0.8931], ["O", 0.5702, 0.2934, 0.3285], ["O", 0.833, 0.3714, 0.2685], ["Zr", 0.676, 0.8251, 0.6298], ["O", 0.0298, 0.4437, 0.3555], ["Zr", 0.3757, 0.0612, 0.5251], ["O", 0.0432, 0.4822, 0.7143], ["Zr", 0.1759, 0.4319, 0.7639], ["O", 0.556, 0.2949, 0.7776], ["Ta", 0.7616, 0.3153, 0.5357], ["O", 0.9568, 0.8211, 0.8725], ["Zr", 0.1312, 0.5841, 0.6341], ["O", 0.3584, 0.5315, 0.2328], ["O", 0.9575, 0.2173, 0.8787], ["O", 0.6035, 0.5267, 0.5846], ["O", 0.7577, 0.1685, 0.5765], ["O", 0.3024, 0.6448, 0.4675], ["O", 0.1315, 0.6217, 0.5518], ["O", 0.5753, 0.7749, 0.5553], ["Zr", 0.5042, 0.4189, 0.5196], ["Zr", 0.3836, 0.138, 0.298], ["O", 0.2857, 0.742, 0.6676], ["O", 0.6767, 0.833, 0.3203], ["O", 0.8154, 0.7548, 0.6279], ["O", 0.7542, 0.1962, 0.7838], ["O", 0.9374, 0.7486, 0.4477], ["O", 0.5598, 0.054, 0.3675], ["Zr", 0.9682, 0.5627, 0.7776], ["O", 0.2699, 0.5241, 0.5985], ["O", 0.3283, 0.649, 0.7619], ["O", 0.7964, 0.4249, 0.3909], ["Zr", 0.5548, 0.1172, 0.758], ["O", 0.8568, 0.2008, 0.3805], ["O", 0.7925, 0.9339, 0.4239], ["Zr", 0.7633, 0.477, 0.3058], ["Zr", 0.756, 0.5679, 0.4376], ["O", 0.008, 0.2225, 0.7673], ["O", 0.807, 0.5083, 0.516], ["O", 0.5214, 0.8449, 0.4224], ["O", 0.3594, 0.3149, 0.6045], ["Zr", 0.6917, 0.9778, 0.3694], ["Zr", 0.207, 0.9533, 0.7353], ["O", 0.6305, 0.1902, 0.686], ["Ta", 0.1492, 0.1508, 0.5048], ["O", 0.9871, 0.9763, 0.5115], ["Zr", 0.9243, 0.2869, 0.3031], ["O", 0.1307, 0.9377, 0.6607], ["O", 0.5213, 0.4832, 0.8088], ["O", 0.944, 0.6571, 0.3128], ["O", 0.473, 0.9695, 0.5465], ["O", 0.948, 0.3718, 0.5091], ["O", 0.8668, 0.9692, 0.8104], ["Zr", 0.953, 0.1856, 0.6095], ["O", 0.4468, 0.0566, 0.2449], ["O", 0.7856, 0.911, 0.6987], ["O", 0.2325, 0.7513, 0.369], ["O", 0.6323, 0.6215, 0.4757], ["O", 0.7143, 0.6079, 0.365], ["O", 0.7967, 0.4582, 0.7297], ["O", 0.0332, 0.5676, 0.4411], ["O", 0.579, 0.3829, 0.4475], ["O", 0.2632, 0.4116, 0.6971], ["O", 0.792, 0.669, 0.7761], ["O", 0.3679, 0.0764, 0.8105], ["Zr", 0.602, 0.2423, 0.4042], ["Zr", 0.567, 0.0689, 0.6133], ["O", 0.1188, 0.1239, 0.4312], ["O", 0.7204, 0.5939, 0.2602], ["O", 0.9954, 0.3805, 0.6157], ["Zr", 0.2111, 0.5688, 0.3934], ["O", 0.3993, 0.0931, 0.6148], ["Zr", 0.7902, 0.7506, 0.3101], ["Zr", 0.0556, 0.1545, 0.8335], ["Zr", 0.0718, 0.7128, 0.4957], ["O", 0.5044, 0.6887, 0.6768], ["Zr", 0.1832, 0.4813, 0.5218], ["O", 0.3814, 0.943, 0.7291], ["Ta", 0.2825, 0.4107, 0.2834], ["O", 0.1136, 0.3907, 0.4412], ["O", 0.5678, 0.9229, 0.6517], ["O", 0.2415, 0.8815, 0.4764], ["O", 0.3176, 0.5126, 0.3481], ["Zr", 0.3854, 0.9167, 0.4107], ["Zr", 0.8057, 0.0499, 0.7473], ["O", 0.3138, 0.1583, 0.711], ["O", 0.5896, 0.9442, 0.7582], ["O", 0.2956, 0.9992, 0.3568], ["O", 0.5619, 0.4876, 0.6954], ["Zr", 0.1264, 0.8213, 0.3184], ["O", 0.7515, 0.3838, 0.6083], ["Zr", 0.8112, 0.5892, 0.5949], ["O", 0.4495, 0.0984, 0.4482], ["O", 0.0869, 0.1264, 0.6312], ["O", 0.3393, 0.23, 0.4996], ["Zr", 0.8446, 0.3576, 0.674], ["O", 0.5024, 0.3198, 0.8947], ["O", 0.9563, 0.5891, 0.6436], ["Zr", 0.8508, 0.3029, 0.8502], ["O", 0.0977, 0.0099, 0.7831], ["Zr", 0.9591, 0.9325, 0.4259], ["O", 0.5694, 0.2459, 0.5371], ["O", 0.0536, 0.4679, 0.8169], ["O", 0.0935, 0.3154, 0.269], ["O", 0.1004, 0.2662, 0.5394], ["O", 0.1934, 0.0423, 0.5607], ["O", 0.8365, 0.4721, 0.8352], ["O", 0.0639, 0.7719, 0.7727], ["O", 0.1773, 0.9932, 0.2685], ["Ta", 0.2708, 0.1432, 0.6383], ["Zr", 0.3965, 0.2838, 0.8275], ["Ta", 0.432, 0.7919, 0.716], ["O", 0.7389, 0.2439, 0.4605], ["O", 0.9799, 0.7538, 0.5581], ["O", 0.2421, 0.3299, 0.8126], ["Ta", 0.9326, 0.8389, 0.8047], ["O", 0.8429, 0.9829, 0.592], ["Zr", 0.9862, 0.9177, 0.5964], ["O", 0.8616, 0.1814, 0.6793], ["O", 0.9737, 0.8868, 0.3471], ["O", 0.778, 0.0844, 0.2911], ["O", 0.2191, 0.1575, 0.8787], ["O", 0.3805, 0.4958, 0.5082], ["Ta", 0.9298, 0.3645, 0.4288], ["O", 0.2084, 0.7829, 0.2543], ["H", 0.2119, 0.701, 0.2504], ["H", 0.7303, 0.0357, 0.2595], ["H", 0.1735, 0.9808, 0.23], ["H", 0.3859, 0.9616, 0.2371], ["H", 0.3338, 0.014, 0.8402], ["H", 0.58, 0.4094, 0.8958], ["H", 0.2111, 0.093, 0.9056], ["H", 0.6182, 0.244, 0.8972]]}, "structure_after_r2scan": {"lattice_angstrom": [[11.424, 0.0, 0.0], [-5.712, 9.894, 0.0], [0.0, 0.0, 24.907]], "sites_fractional": [["W", 0.2028, 0.67, 0.0621], ["Se", 0.8697, 0.3362, 0.994], ["Se", 0.8708, 0.3371, 0.1285], ["W", 0.3723, 0.0036, 0.0628], ["Se", 0.0371, 0.671, 0.9946], ["Se", 0.0355, 0.6686, 0.1293], ["W", 0.2042, 0.1712, 0.0632], ["Se", 0.8699, 0.8371, 0.9957], ["Se", 0.8702, 0.8362, 0.1303], ["W", 0.3701, 0.5039, 0.0632], ["Se", 0.0376, 0.1684, 0.9956], ["Se", 0.0373, 0.1717, 0.1299], ["W", 0.5374, 0.8362, 0.0628], ["Se", 0.2045, 0.5039, 0.995], ["Se", 0.2013, 0.5028, 0.1291], ["W", 0.5367, 0.3368, 0.0621], ["Se", 0.2043, 0.0033, 0.9965], ["Se", 0.2042, 0.0029, 0.1293], ["W", 0.7035, 0.6704, 0.0627], ["Se", 0.3692, 0.3376, 0.996], ["Se", 0.3714, 0.3377, 0.1302], ["W", 0.871, 0.0034, 0.063], ["Se", 0.5367, 0.6696, 0.9957], ["Se", 0.5374, 0.6699, 0.1301], ["W", 0.7039, 0.17, 0.0618], ["Se", 0.3712, 0.8369, 0.9955], ["Se", 0.3703, 0.8358, 0.1296], ["W", 0.8704, 0.5035, 0.0614], ["Se", 0.5367, 0.1695, 0.9953], ["Se", 0.5392, 0.172, 0.129], ["W", 0.0357, 0.8354, 0.0626], ["Se", 0.7029, 0.5041, 0.995], ["Se", 0.7041, 0.5028, 0.1291], ["W", 0.0368, 0.3364, 0.0615], ["Se", 0.7044, 0.0023, 0.9955], ["Se", 0.7038, 0.0042, 0.1297], ["Zr", 0.505, 0.7052, 0.4878], ["Zr", 0.4027, 0.4982, 0.6448], ["O", 0.3348, 0.2891, 0.2819], ["Ta", 0.6401, 0.4937, 0.7575], ["O", 0.6325, 0.1699, 0.8536], ["O", 0.561, 0.2938, 0.3314], ["O", 0.8235, 0.3686, 0.2713], ["Zr", 0.6715, 0.8273, 0.6318], ["O", 0.0206, 0.4444, 0.3581], ["Zr", 0.3711, 0.0597, 0.5283], ["O", 0.0385, 0.4855, 0.717], ["Zr", 0.1753, 0.4361, 0.7653], ["O", 0.5471, 0.2998, 0.7737], ["Ta", 0.7571, 0.3189, 0.5403], ["O", 0.96, 0.8231, 0.8742], ["Zr", 0.1232, 0.5865, 0.6375], ["O", 0.3572, 0.5356, 0.2306], ["O", 0.9465, 0.2154, 0.8762], ["O", 0.5979, 0.5276, 0.5866], ["O", 0.7487, 0.168, 0.5798], ["O", 0.2949, 0.643, 0.469], ["O", 0.122, 0.6202, 0.5541], ["O", 0.5659, 0.7688, 0.5586], ["Zr", 0.4993, 0.4195, 0.522], ["Zr", 0.3742, 0.1406, 0.2984], ["O", 0.2811, 0.7477, 0.6711], ["O", 0.6712, 0.8312, 0.3233], ["O", 0.8102, 0.757, 0.6299], ["O", 0.7817, 0.2256, 0.7722], ["O", 0.9301, 0.7489, 0.4506], ["O", 0.5545, 0.0548, 0.3698], ["Zr", 0.9612, 0.5671, 0.7789], ["O", 0.2631, 0.5278, 0.6001], ["O", 0.3268, 0.6543, 0.7642], ["O", 0.7892, 0.4251, 0.3927], ["Zr", 0.5605, 0.122, 0.7685], ["O", 0.8481, 0.2028, 0.3831], ["O", 0.7909, 0.941, 0.4262], ["Zr", 0.7532, 0.4746, 0.3075], ["Zr", 0.7501, 0.5677, 0.4396], ["O", 0.015, 0.2224, 0.7663], ["O", 0.8001, 0.509, 0.5201], ["O", 0.5139, 0.845, 0.4245], ["O", 0.3535, 0.3184, 0.6055], ["Zr", 0.6852, 0.9764, 0.3715], ["Zr", 0.2083, 0.9602, 0.7377], ["O", 0.6276, 0.1896, 0.6908], ["Ta", 0.147, 0.1528, 0.5063], ["O", 0.9837, 0.9794, 0.5134], ["Zr", 0.9195, 0.2883, 0.3046], ["O", 0.1274, 0.9431, 0.6629], ["O", 0.5198, 0.4897, 0.8097], ["O", 0.9368, 0.6584, 0.3124], ["O", 0.4662, 0.9692, 0.5522], ["O", 0.9405, 0.3662, 0.5125], ["O", 0.868, 0.9722, 0.8123], ["Zr", 0.9451, 0.1879, 0.6069], ["O", 0.4388, 0.0669, 0.2429], ["O", 0.7836, 0.9079, 0.701], ["O", 0.2214, 0.7506, 0.3726], ["O", 0.6256, 0.6218, 0.4773], ["O", 0.7111, 0.6094, 0.3672], ["O", 0.7943, 0.4652, 0.7306], ["O", 0.0228, 0.5655, 0.4451], ["O", 0.5742, 0.383, 0.4501], ["O", 0.2631, 0.4182, 0.6986], ["O", 0.7939, 0.6697, 0.7787], ["O", 0.3636, 0.082, 0.8118], ["Zr", 0.5965, 0.2419, 0.4064], ["Zr", 0.5603, 0.0743, 0.6191], ["O", 0.1155, 0.1234, 0.4328], ["O", 0.7109, 0.5908, 0.2623], ["O", 0.988, 0.3812, 0.6201], ["Zr", 0.203, 0.568, 0.3947], ["O", 0.3928, 0.0977, 0.6182], ["Zr", 0.7854, 0.7502, 0.3111], ["Zr", 0.0563, 0.1578, 0.8345], ["Zr", 0.0656, 0.7145, 0.4985], ["O", 0.4981, 0.6924, 0.6784], ["Zr", 0.1777, 0.4835, 0.5237], ["O", 0.3856, 0.9522, 0.7333], ["Ta", 0.279, 0.4186, 0.2822], ["O", 0.1065, 0.3907, 0.4429], ["O", 0.5658, 0.9268, 0.6549], ["O", 0.2373, 0.8821, 0.4791], ["O", 0.3111, 0.5203, 0.3471], ["Zr", 0.3781, 0.9184, 0.4119], ["Zr", 0.8089, 0.0511, 0.7476], ["O", 0.3033, 0.1635, 0.7131], ["O", 0.5955, 0.9528, 0.7612], ["O", 0.2911, 0.9996, 0.3573], ["O", 0.5617, 0.4987, 0.6951], ["Zr", 0.121, 0.8188, 0.3182], ["O", 0.7528, 0.3869, 0.6135], ["Zr", 0.8074, 0.5913, 0.5994], ["O", 0.4457, 0.0981, 0.4513], ["O", 0.08, 0.1291, 0.6302], ["O", 0.3365, 0.2303, 0.5015], ["Zr", 0.837, 0.3457, 0.6814], ["O", 0.5101, 0.3115, 0.8913], ["O", 0.9595, 0.6041, 0.6463], ["Zr", 0.8477, 0.3045, 0.8464], ["O", 0.0976, 0.0135, 0.786], ["Zr", 0.9545, 0.9331, 0.4275], ["O", 0.5652, 0.2463, 0.5414], ["O", 0.0426, 0.4632, 0.8171], ["O", 0.0898, 0.3258, 0.269], ["O", 0.0979, 0.2694, 0.5398], ["O", 0.189, 0.0432, 0.5622], ["O", 0.8303, 0.4713, 0.838], ["O", 0.0636, 0.7766, 0.7736], ["O", 0.1692, 0.9921, 0.2693], ["Ta", 0.2634, 0.1476, 0.6405], ["Zr", 0.3966, 0.2915, 0.8279], ["Ta", 0.4292, 0.7984, 0.7183], ["O", 0.7334, 0.2493, 0.4641], ["O", 0.9733, 0.7556, 0.56], ["O", 0.2414, 0.3388, 0.8149], ["Ta", 0.9328, 0.8414, 0.8069], ["O", 0.8362, 0.9825, 0.5929], ["Zr", 0.9814, 0.9196, 0.5985], ["O", 0.8587, 0.173, 0.6785], ["O", 0.9679, 0.8856, 0.3495], ["O", 0.7771, 0.0836, 0.2943], ["O", 0.2213, 0.1672, 0.8798], ["O", 0.3751, 0.4968, 0.511], ["Ta", 0.9222, 0.3639, 0.4316], ["O", 0.2096, 0.7828, 0.2569], ["H", 0.2084, 0.7023, 0.2448], ["H", 0.7373, 0.0347, 0.2616], ["H", 0.1685, 0.9804, 0.2307], ["H", 0.3878, 0.9702, 0.2359], ["H", 0.3294, 0.0236, 0.8427], ["H", 0.5948, 0.3947, 0.8963], ["H", 0.2152, 0.1038, 0.9069], ["H", 0.5807, 0.2008, 0.8748]]}, "definitions": "The barrier for holes is the channel's valence edge less the insulator's, and that for electrons is the insulator's conduction edge less the channel's. By our own rule, the glass's valence edge passes over one filled level for every 20 anions, which in oxides usually puts it 0.2 to 0.7 eV under the highest, and with nitrogen can put it further. Its conduction edge passes over up to as many empty levels that are spread over fewer than ten atoms.", "run_times": ["r²SCAN and HSE06 on the channel in our DFT code, 2 runs (3 to 12 atoms): 24 to 45 s each on 16 vCPUs (AMD EPYC, Intel Xeon).", "melt, quench and vibrations of the glass with PET-MAD, 6 runs (93 atoms): 1,764 to 1,951 s each on 4 vCPUs (AMD EPYC).", "r²SCAN relaxation of the glass in our DFT code, 6 runs (93 atoms): 109 to 373 s each on 16 vCPUs (AMD EPYC, Intel Xeon).", "levels of the glass in our DFT code, once with HSE06 and twice with dielectric-dependent PBE0, 6 runs (93 atoms): 173 to 375 s each on 16 vCPUs (AMD EPYC).", "melt and quench of the film with PET-MAD, 16 runs (136 atoms): 1,748 to 2,314 s each on 4 vCPUs (AMD EPYC).", "relaxation of the sheet on the film with PET-MAD and D3, 16 runs (172 atoms): 433 to 1,012 s each on 4 vCPUs (AMD EPYC).", "r²SCAN+rVV10 relaxation of the stack in our DFT code, 16 runs (172 atoms): 80 to 228 s each on 16 vCPUs (AMD EPYC, Intel Xeon)."]}